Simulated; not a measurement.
{"film": "amorphous In–Sn oxide (In:Sn = 9:1)", "defect": "an oxygen vacancy", "series": "Oxygen vacancies in amorphous In–Sn oxide (In:Sn = 9:1), from site to site", "method": "Plane-wave PAW DFT in our DFT code, at the one k-point (¼, ¼, ¼) and at the film's own fixed lattice. r²SCAN found the structures, with the middle of a smooth cutoff at 330 eV in the searches and then at 540 eV. HSE06, DD-PBE0 and HISS are single points at those structures, at 510 eV. DD-PBE0 has 1/ε∞ = 0.242 of exact exchange, by the film's calculated ε∞, and HISS is a double range-separated hybrid. An even number of electrons was relaxed without spin, and then tested for a lower magnetic state in r²SCAN, but in the hybrids only at saddles with a narrow gap. \"HSE06, relaxed\" is no single point, but has each structure converged again in HSE06. At each charge DFT relaxed starting structures about the site, and for a full shell that stayed there a learned potential proposed more. The lowest form at the site was taken, which needn't be the lowest in the cell. Where hops were searched, it then settled, step by step, into any lower minimum that it reaches with its electrons kept, either over less than 0.2 eV or, if that minimum is no hop away, by a way no higher than its lowest hop. Values are for the settled form unless they say otherwise. A vacancy lies at that O site of the perfect film which is left over when all O are matched to those by the least movement, so it can move while trapped electrons stay on some of the same metals. An ionised one often settles at another site, and its main level then includes that move. Annealing, which wasn't done, would let an ionised one find lower sites and the glass close up further about it, and so raise its levels. Where no other start held two electrons, some moved metals or an O by 1 to 3 Å to make room for them, and how fast such a form arises is unknown. A formation energy has the Fermi level at the conduction edge, counts O from ½O₂ and H from ½H₂ at rest, and has Kumagai and Oba's correction for a charge's images. A level (q/q′) is the Fermi level at which those charges tie. Levels are counted from the same method's conduction edge in the perfect cell, with its atoms at rest, so a negative one is in the gap and a positive one in the band. That edge is at Γ, from a 2×2×2 mesh. Electrons that spread over more than a quarter of the atoms are the band's, and give no value. Atoms' shares and charges, lengths and harmonic wavenumbers are r²SCAN's. A free energy adds the ideal gas and three modes for each atom that comes or goes, and no other change in the film's vibrations or edges. To see whether the glass itself had relaxed, each full shell's form was undone, with any missing O put back in the best of up to 25 holes. A form one hop away wasn't, and may include such a gain. It's the end of one of the lowest few hops, and others may end lower. A metal counts as bonded to O and to H within 2.65 and 2.45 Å for In and 2.6 and 2.35 Å for Sn. A bond to O is broken or made if it passes that by 0.15 Å on both sides. Coordinates are in Å from the O, the vacant site, the H or the middle of two H.", "film's_making": "The film is modelled by 6 cubic and periodic cells of 153 atoms, with no surface and no hydrogen of their own. They're fully oxidised (In at +3, Sn at +4), so no cation dopes them, and they have no carriers. A learned potential cooled each from a melt, at 30 K/ps from 1,900 to 700 K, at no pressure. Its cations began mixed at random, and cells so small can't show whether they would separate. 6 more of this film's cells were dropped for beginning to crystallise. r²SCAN relaxed the cells to zero pressure, though a cube keeps a shear stress, mostly of 1 to 2 GPa, and aged them: it put a vacancy (neutral, and +2) or a proton at each O, or a hydride beside each metal atom, relaxed, undid that and relaxed again, and kept forms that were over 0.04 eV lower with no O–O or metal–metal bond. A wider search can still find lower ones. A sputtered or ALD film isn't made so, and its structure may differ.", "known_errors": "A random sample of defects was repeated, across some tens of amorphous oxides of In or Sn with various other cations. At the same structures, 34 r²SCAN levels differed in VASP by 0.03 eV, and 70 formation energies by 0.05 (root mean squares; 2 and 4% of the gap). From each method's conduction edge, 136 levels lay on average 0.53 eV higher in r²SCAN than in the RPA with G₀W₀'s edge, and 0.38 higher in HSE06 (20 and 14% of G₀W₀'s gap). DD-PBE0's and HISS's differed from the RPA's by 2 and 4% of it (root mean squares), though their gaps are 19 and 23% wider. None of those was a one-electron level, or that of a hydroxyl's own search. The following tests are of the same methods in amorphous In–Ga–Zn oxides, and not in this film. At 34 sites r²SCAN's search was repeated with twice the effort and another seed. Of their 60 forms, 49 kept their energy within 0.05 eV. Seven came out lower, by up to 0.4 eV (about 30% of r²SCAN's gap), and four higher, by up to 0.75. Forms in five compositions were relaxed again in cells eight times as large, in r²SCAN at the lower cutoff and with no new search. Some bare vacancies then gave their electrons to the band, and fell by 0.4 to 1.5 eV (30% of r²SCAN's gap or more), so the small cell can hold forms that a film wouldn't. They were all three neutral ones whose filled level lay within 0.3 eV of the conduction edge, three of 13 from there to 0.7, and seven of nine at +1 within 0.6, but none of 13 deeper forms. With electrons kept at the defect, 39 levels moved by 0.05 eV (root mean square; 4% of that gap), and 81 formation energies by 0.06, but 20 others, in which more than five atoms move over 0.5 Å, by 0.18 (15%). Where the ionised vacancy barely stays at its site, how far it settles depends on the search. ", "lab_check": "Nothing that this method gives for defects in this film has been checked against measurements. Against six measured amorphous oxides with Sn or Mg, HSE06's gaps were on average 31% too narrow, and HISS's and DD-PBE0's 12 and 15% off (root mean squares). What follows is of the same method in oxides of In, Ga and Zn alone. We found no measured thermodynamic level or formation energy of this defect in an amorphous film, so those and their trends with composition are unchecked. In crystalline ZnO, each method makes the vacancy deep, with no stable +1 charge, as is observed. Its filled level's depth there was 32% (1.0 eV) less than its absorption peak's energy in HSE06, which misses our bar of 0.8 eV, and 9 to 11% less in DD-PBE0 and HISS. With no bar set, 53 neutral vacancies' filled levels in amorphous InGaZnO₄ were compared with the mean optical depths of states in two sorts of transistor, which were put down to vacancies only by comparison with DFT. On average HSE06's were 17 and 31% too shallow, DD-PBE0's 36 and 13% too deep, and HISS's within 15%. HSE06's gap of amorphous InGaZnO₄ is 21% under measured ones, and DD-PBE0's and HISS's are 8 to 9% over.", "cell": {"atoms": "In54 Sn6 O93", "side_Å": 12.59, "film's_density_g/cm³": 6.94}, "site": "cell 2, site 69 (In4), an O that was chosen at random, apart from its cell's others", "that_O_in_the_perfect_film": {"its_metals_(and_how_many_O_each_has)": "In at 2.15 Å (4 O), In at 2.22 Å (6 O), In at 2.25 Å (6 O), In at 2.30 Å (6 O)", "Bader_charge_e": -1.3, "electron's_potential_energy_over_the_mean_at_O_eV": -0.21, "atoms_within_3.5_Å_xyz": "O 0.00 0.00 0.00; In -0.01 2.13 0.27; In 1.98 -0.26 -0.97; In 0.54 -1.24 1.80; In -1.00 -0.39 -2.03; O 1.85 -2.09 0.19; O 2.00 1.98 -0.15; O -0.13 1.53 -2.36; O 0.78 -1.64 -2.24; O -0.81 -2.71 1.19; In -2.59 -1.56 0.53; O -2.86 0.52 1.16; O -1.63 -2.39 -1.31; O 2.28 0.08 2.25; O -0.55 -0.11 3.25; In 0.25 -3.20 -0.84; O -3.05 -0.26 -1.39; O 0.00 2.49 2.42"}, "cell's_gap_eV": {"r²SCAN": 0.86, "HSE06": 1.76, "DD-PBE0": 2.37, "HISS": 2.68, "HSE06, relaxed": 1.83}, "calculated_static_permittivity_in_the_correction": 17.5, "charges": [{"charge": "+2", "starting_structures": "30, of which 5 went to another place or bonding", "has_settled_at_another_O_site": {"its_metals_(and_how_many_O_each_has)": "In at 2.19 Å (6 O), In at 2.20 Å (6 O), In at 2.21 Å (6 O), In at 2.29 Å (6 O)", "Bader_charge_e": -1.27, "electron's_potential_energy_over_the_mean_at_O_eV": 0.19}, "from_the_chosen_site_Å": 3.13, "film's_change": {"furthest_move": "O by 3.35 Å", "move_over_0.5_Å": "21 O and 4 In", "bonds_broken": "13 In–O", "bonds_made": "13 In–O and 1 Sn–O"}, "atoms_within_3.5_Å_xyz": "O -0.02 -0.74 -1.55; O 0.72 1.71 -0.20; In -0.87 1.16 -1.53; In 0.34 -2.38 -0.35; In 1.04 1.11 1.99; In -2.12 -0.72 1.28; O -2.49 0.88 -0.04; O -0.65 0.03 2.70; O -0.69 -2.28 1.47; O 2.39 -0.61 2.11; In 2.73 1.71 -0.77; O 3.10 -0.47 -1.10; In 1.66 -0.75 -2.84; O -2.86 -1.89 -0.44", "formation_energy_eV": {"r²SCAN": 1.16, "HSE06": 1.28, "DD-PBE0": 1.83, "HISS": 2.5, "HSE06, relaxed": 1.38}, "of_which_the_images'_correction_in_r²SCAN_eV": 0.28, "a_lower_form_one_hop_away": {"hop": "the vacancy moves", "barrier_in_r²SCAN_eV": 0.56, "formation_energy_eV": {"r²SCAN": 0.5, "HSE06": 0.48, "DD-PBE0": 1.04, "HISS": 1.57, "HSE06, relaxed": 0.55}}, "formation_energy_at_the_chosen_site,_before_it_settles_eV": {"r²SCAN": 2.34, "HSE06": 2.52, "DD-PBE0": 3.06, "HISS": 3.82, "HSE06, relaxed": 2.59}}, {"charge": "+1", "starting_structures": "3, of which 3 gave electrons to the conduction band", "no_form": "r²SCAN found none here, and the hybrids weren't tried."}, {"charge": "0", "starting_structures": "39, of which 28 gave electrons to the conduction band", "trapped_electrons": {"of_the_highest_filled_level": "In with 3 O has 17% (and gains 0.57 e), In with 5 O has 5% (and gains 0.16 e), In with 5 O has 5% (and gains 0.14 e)", "closest_of_those_metals": "In–In at 3.31 Å, against 3.35 in the perfect film"}, "film's_change": {"furthest_move": "In by 0.29 Å"}, "atoms_within_3.5_Å_xyz": "In -0.13 1.86 0.32; In 2.05 -0.22 -1.03; In 0.58 -1.29 1.89; In -1.07 -0.41 -2.16; O 1.94 1.86 -0.14; O 1.82 -1.99 0.20; O -0.11 1.46 -2.36; O 0.77 -1.58 -2.21; O -0.80 -2.66 1.16; O -2.77 0.53 1.13; In -2.64 -1.57 0.51; O -1.64 -2.37 -1.32; O 2.30 0.06 2.27; In 0.24 -3.18 -0.83; O -0.54 -0.11 3.26; O -3.09 -0.26 -1.44; O 0.00 2.48 2.44", "trapped_electrons'_Kohn–Sham_level_eV": {"r²SCAN": 0.09, "HSE06": -0.22, "DD-PBE0": -0.77, "HISS": -0.52, "HSE06, relaxed": -0.56}, "formation_energy_eV": {"r²SCAN": 4.11, "HSE06": 3.86, "DD-PBE0": 3.88, "HISS": 4.46, "HSE06, relaxed": 3.8}}], "level_(+2/0)_from_the_conduction_edge_eV": {"r²SCAN": 1.47, "HSE06": 1.29, "DD-PBE0": 1.03, "HISS": 0.98, "HSE06, relaxed": 1.21}, "that_level_with_the_lower_forms_one_hop_away_eV": {"r²SCAN": 1.8, "HSE06": 1.69, "DD-PBE0": 1.42, "HISS": 1.44, "HSE06, relaxed": 1.62}, "stable_charge_at_the_conduction_edge,_before_any_hop": {"r²SCAN": "+2", "HSE06": "+2", "DD-PBE0": "+2", "HISS": "+2", "HSE06, relaxed": "+2"}, "those_methods_agree_on_it": true, "levels_with_every_charge_at_the_chosen_site_eV": {"(+2/0)": {"r²SCAN": 0.88, "HSE06": 0.67, "DD-PBE0": 0.41, "HISS": 0.32, "HSE06, relaxed": 0.6}}, "notes": ["At charge 0, in r²SCAN and HSE06, the highest filled level lies over the conduction edge or within 0.3 eV of it, so in a larger cell the band may take its electrons.", "At charge 0, r²SCAN's search found a way under 0.2 eV high on which it gives electrons to the conduction band."], "note_on_the_runs": "A run of rough relaxations has up to four, with the time of all and the steps of the longest.", "run_times": ["rough r²SCAN relaxations of a search, in our DFT code, 44 runs (152 to 153 atoms): 74 to 2,450 s each on 4 vCPUs (AMD EPYC, Intel Xeon).", "relaxations with a learned potential, and not DFT, 2 runs (152 atoms): 7 s each on one shared H100.", "r²SCAN relaxation and single point, in our DFT code, 4 runs (152 to 153 atoms): 169 to 544 s each on 8 vCPUs (AMD EPYC, Intel Xeon).", "single points in HSE06, DD-PBE0, HISS, with the search for lower states, in our DFT code, 4 runs (152 to 153 atoms): 39 to 57 s each on one H100.", "HSE06 relaxation and single point, in our DFT code, 4 runs (152 to 153 atoms): 21 to 22 s each on one H100.", "the molecule O₂ in each method, in our DFT code (2 atoms): 290 s on 8 vCPUs (AMD EPYC).", "r²SCAN force constants by finite differences, in our DFT code (153 atoms): 295 s on 8 vCPUs (Intel Xeon).", "single points in r²SCAN, HSE06, DD-PBE0, HISS, with the search for lower states, in our DFT code (153 atoms): 121 s on one H100.", "single points in HSE06, with the search for lower states, in our DFT code (153 atoms): 32 s on one H100."]}